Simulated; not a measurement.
{"formula": "ScGa7N8", "space_group": "Cm", "property": "piezoelectric response", "method": {"name": "r²SCAN, from the Berry phases and stresses of strained cells, the Born charges and the vibrations at Γ, at 0 K", "program": "dft", "known_error": "In our tests of r²SCAN on three crystals like wurtzite, d₃₃ was 2 to 20% from the measured one, and a soft crystal's coefficients, or those whose electrons' and atoms' parts largely cancel, can be much further off."}, "notes": ["The coefficients are the independent ones of one domain, in Voigt's notation, with x along a and y in the plane of a and b. e is for a held strain, and d for a free crystal.", "The remaining notes are on the crystal's structure and ground state.", "The gap in r²SCAN is typically 20 to 30% too narrow, by our tests."], "values": {"largest_longitudinal_e_C_per_m2": 0.92, "largest_longitudinal_d_pC_per_N": 4.0, "largest_shear_d_pC_per_N": 5.5, "size_of_hydrostatic_d_pC_per_N": 0.2, "largest_longitudinal_g_mV_m_per_N": 37.9, "largest_thickness_coupling_k2_percent": 2.5, "largest_shear_thickness_coupling_k2_percent": 3.2, "largest_clamped_film_e31f_C_per_m2": 0.74, "largest_harvesting_figure_GPa": 5.3, "e_C_per_m2": {"e11": 0.92, "e12": -0.43, "e13": -0.41, "e15": 0.0, "e24": 0.08, "e26": -0.28, "e31": -0.01, "e32": 0.08, "e33": -0.06, "e35": -0.29}, "d_pC_per_N": {"d11": 4.0, "d12": -2.0, "d13": -1.8, "d15": 0.2, "d24": 0.9, "d26": -3.3, "d31": -0.1, "d32": 0.4, "d33": -0.3, "d35": -3.4}, "elastic_constants_GPa": {"C11": 337, "C12": 110, "C13": 109, "C22": 323, "C23": 132, "C33": 326, "C44": 95.1, "C55": 85.1, "C66": 86.1, "C15": -1.3, "C25": 2.7, "C35": -0.7, "C46": 2.1}}, "structure": {"cell": {"a": 10.434, "b": 6.445, "c": 7.64, "beta": 133}, "sites": [["Sc", "2a", 0, 0, 0], ["Ga", "2a", 0.0884, 0, 0.6671], ["Ga", "2a", 0.504, 0, 0.0043], ["Ga", "2a", 0.5812, 0, 0.6645], ["Ga", "4b", 0.2518, 0.2526, 0.5012], ["Ga", "4b", 0.338, 0.248, 0.1709], ["N", "2a", 0.1984, 0, 0.9997], ["N", "2a", 0.2771, 0, 0.6679], ["N", "2a", 0.6937, 0, 0.0023], ["N", "2a", 0.7623, 0, 0.6538], ["N", "4b", 0.027, 0.2599, 0.1763], ["N", "4b", 0.4406, 0.2518, 0.5021]], "relaxed_in": "r²SCAN", "starting_structure": "an ordered model of a disordered alloy, made by putting other elements into a structure from the Materials Project or the Crystallography Open Database and relaxing it with the learned potential PET-OMat"}, "ground_state": {"method": "r²SCAN", "program": "dft", "energy_above_hull_meV_per_atom": 71, "magnetic_order": "none"}, "notes_on_the_results": {"notes": ["The longitudinal e is largest in size along a, at +0.92 C/m². Of that, −0.91 comes from the electrons with the atoms held, and +1.83 from the atoms' shifts, to which the vibration at 509 cm⁻¹ (84% N and 15% Ga, by kinetic energy) gives +1.64.", "A plate's most nearly longitudinal thickness vibration has a coupling k² of up to 2.5%, with the plate's normal along a. Along it, the static permittivity with the cell held is 11.2, and the stiffness against stretching is 337 GPa. A shear thickness vibration's k² is up to 3.2%, with the normal along (x, y, z) = (−0.83, 0.47, 0.30). Its motion is along (x, y, z) = (0.50, 0.75, 0.44), with an e of 0.58 C/m² in size and a stiffness at zero field of 105 GPa. The static permittivity along that normal is 10.8.", "In a film that its substrate holds in the plane, the transverse coefficient e₃₁,f, which is the charge on its faces for a stretch in the plane, is up to 0.74 C/m² in size, with the film's normal along (x, y, z) = (−1.00, 0.00, 0.03). With that normal, e₃₁,f is +0.74 C/m² for a stretch along (x, y, z) = (0.00, 1.00, 0.00), against +0.70 for one across that. Of the +0.74, −0.77 comes from the electrons with the atoms held, and +1.51 from the atoms' shifts, to which the vibration at 509 cm⁻¹ (84% N and 15% Ga, by kinetic energy) gives +1.34. The harvesting figure e₃₁,f²/ε is up to 5.3 GPa, with the normal along (x, y, z) = (−1.00, 0.00, 0.03), where the film's relative permittivity is 11.5.", "In size, the largest longitudinal d is 4.0 pC/N, along a. The largest voltage coefficient g of a plate with electrodes on its faces, which is d over the free crystal's permittivity, both along its normal, is 37.9 mV m/N, along a. The largest shear coefficient of any cut is 5.5 pC/N in size, with the field along (x, y, z) = (−0.85, 0.46, 0.27), and the shear in a plane that contains the field. The hydrostatic coefficient, which is the polarisation that an equal pressure on all sides gives, is 0.2 pC/N in size."]}, "run_times": {"this_property": ["r²SCAN DFPT Γ-point phonons, permittivity and Born charges with their ground state (16 atoms, 96 k-points, further k-points of its own for the field's response): 2.6 min on 4 vCPUs (AMD EPYC 9R45).", "r²SCAN single point with Berry-phase polarisation, 9 runs (16 atoms, 4×4×4 k-mesh): 31 to 47 s each on 4 vCPUs (AMD EPYC), summing to 5.8 min.", "Together these used 34 vCPU-minutes."]}}